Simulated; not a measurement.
{"formula": "Na3AsS3", "space_group": "P2_13", "property": "dielectric response", "method": {"name": "r²SCAN perturbation theory, at 0 K", "program": "dft", "known_error": "In our tests against measurements, in r²SCAN, electronic permittivities of main-group and closed-shell compounds were typically 4% too high (65 crystals), and static ones under 20 were 4% off (85, mostly measured at room temperature)."}, "notes": ["The indices and the reflectance, at normal incidence, hold well below the gap and above the vibrations, and the polarisability is by Clausius and Mossotti's relation.", "Tensors have x along a and y in the plane of a and b, and a Born tensor is that of the atom at its site's listed position, with a row for each direction of the field. An element's sites are numbered in the structure's order.", "The listed frequencies are harmonic, at Γ and transverse, with each degenerate set given once. Stability away from Γ wasn't calculated.", "The static permittivity is for a cell that keeps its shape, so it leaves out any part from a piezoelectric strain.", "The remaining notes are on the crystal's structure and ground state.", "The gap in r²SCAN is typically 20 to 30% too narrow, by our tests."], "caution": "The crystal's structure or ground state is in some doubt; see the notes after the results.", "structure": {"cell": {"a": 8.533}, "sites": [["Na", "4a", 0.0814, 0.0814, 0.0814], ["Na", "4a", 0.3115, 0.3115, 0.3115], ["Na", "4a", 0.8183, 0.8183, 0.8183], ["As", "4a", 0.5278, 0.5278, 0.5278], ["S", "12b", 0.0016, 0.2245, 0.3948]], "relaxed_in": "r²SCAN", "starting_structure": "a measured one from the Crystallography Open Database"}, "values": {"static_permittivity": 9.9, "electronic_permittivity": 4.15, "ionic_permittivity": 5.75, "refractive_index": 2.04, "principal_refractive_indices": [2.037, 2.037, 2.037], "birefringence": 0.0, "reflectance_below_the_gap": 0.117, "electronic_polarisability_Å3_per_formula_unit": 19.0, "static_permittivity_tensor": [[9.9, 0, 0], [0, 9.9, 0], [0, 0, 9.9]], "electronic_permittivity_tensor": [[4.15, 0, 0], [0, 4.15, 0], [0, 0, 4.15]], "born_charges_e": [{"site": "Na1", "mean": 1.36, "tensor": [[1.36, -0.07, 0.13], [0.13, 1.36, -0.07], [-0.07, 0.13, 1.36]]}, {"site": "Na2", "mean": 1.03, "tensor": [[1.03, 0.04, 0.24], [0.24, 1.03, 0.04], [0.04, 0.24, 1.03]]}, {"site": "Na3", "mean": 1.02, "tensor": [[1.02, -0.19, -0.21], [-0.21, 1.02, -0.19], [-0.19, -0.21, 1.02]]}, {"site": "As", "mean": 1.76, "tensor": [[1.76, -0.41, -0.45], [-0.45, 1.76, -0.41], [-0.41, -0.45, 1.76]]}, {"site": "S", "mean": -1.72, "tensor": [[-1.21, -0.14, -0.01], [0.11, -2.58, 0.27], [0.06, 0.62, -1.37]]}], "infrared_active_frequencies_cm-1": [72, 78, 86, 99, 100, 108, 114, 130, 143, 146, 163, 171, 183, 198, 219, 225, 236, 337, 343, 374], "permittivity_that_each_adds": [0.07, 0.31, 0.12, 0.33, 0.0, 0.92, 1.67, 0.23, 0.08, 0.0, 0.18, 0.13, 0.25, 0.05, 0.73, 0.0, 0.02, 0.26, 0.38, 0.01], "other_optical_frequencies_cm-1": [68, 80, 86, 97, 104, 107, 139, 171, 185, 188, 214, 233, 330, 364], "highest_polar_longitudinal_frequency_cm-1": 377}, "ground_state": {"method": "r²SCAN", "program": "dft", "energy_above_hull_meV_per_atom": 0, "magnetic_order": "none"}, "notes_on_the_results": {"notes": ["Of the 5.75 that the ions add to the mean permittivity, 1.67 comes from the vibration at 114 cm⁻¹ (kinetic energy 66% Na and 32% S), 0.92 from that at 108 cm⁻¹ (73% Na, 16% S and 10% As) and 0.73 from that at 219 cm⁻¹ (69% S and 27% Na). The lowest vibration that adds 0.1 or more is at 78 cm⁻¹ (47% As, 39% S and 14% Na), and adds 0.31. The polar vibrations' mean frequency, weighted by what each adds and taken over inverse squares, is 124 cm⁻¹.", "The lowest optical vibration's kinetic energy is 47% As, 33% S and 20% Na, and the highest one's 77% S and 22% As.", "The remaining notes are on the crystal's structure and ground state.", "Learned potentials relaxed some other structures of this formula and put them higher, and DFT didn't calculate them, so one may still be lower."]}, "run_times": {"this_property": ["r²SCAN DFPT Γ-point phonons, permittivity and Born charges with their ground state (28 atoms, 32 k-points, further k-points of its own for the field's response): 88 s on 16 vCPUs (AMD EPYC)."]}}